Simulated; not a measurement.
{"formula": "Sr5Ag2O8", "space_group": "I4/mmm", "property": "shifts of the vibrations at Γ with pressure", "method": {"name": "harmonic modes at Γ, from force constants by perturbation theory in r²SCAN, in cells with 2% less and more volume, with the shape and atoms relaxed", "program": "The DFT code, with our own scripts for the modes and their slopes", "known_error": "In our tests on 14 insulators without moments, half of 62 measured slopes, all under 10 cm⁻¹ per GPa, were met within 0.4, and nine in ten within 1.1."}, "notes": ["A Grüneisen parameter is −d ln ν/d ln V, and a slope is that times the frequency over the bulk modulus, both at zero pressure and 0 K.", "In our tests, two codes' Grüneisen parameters differed by up to 0.15 for lines above 170 cm⁻¹, and mostly by up to 0.4 for those from 90 to 150, and none under 90 was compared. For a line near 90 cm⁻¹ that pressure softens fast, they were −5.9 and −4.4.", "Polar modes are taken at their transverse frequencies.", "The remaining notes are on the crystal's structure and ground state.", "In our tests on oxides and fluorides of Cu or Ag that is beyond divalent, the gap in r²SCAN was typically 45 to 65% narrower than HSE06's, which may itself be too wide."], "values": {"highest_mode_slope_cm-1_per_GPa": 5.6, "highest_mode_gruneisen_parameter": 0.99, "least_gruneisen_parameter_of_modes_from_50_cm-1": 0.5, "modes": [{"frequency_cm-1": 79, "symmetry": "B1u", "allowed_in": "neither Raman nor infrared", "gruneisen_parameter": 4.5, "slope_cm-1_per_GPa": 3.6, "kinetic_energy_and_motion": "Sr 94%"}, {"frequency_cm-1": 82, "symmetry": "A2g", "allowed_in": "neither Raman nor infrared", "gruneisen_parameter": 5.4, "slope_cm-1_per_GPa": 4.5, "kinetic_energy_and_motion": "Sr 88%"}, {"frequency_cm-1": 96, "symmetry": "A2u", "allowed_in": "infrared", "gruneisen_parameter": 4.0, "slope_cm-1_per_GPa": 3.9, "kinetic_energy_and_motion": "Sr 96%"}, {"frequency_cm-1": 102, "symmetry": "Eu", "allowed_in": "infrared", "gruneisen_parameter": 3.0, "slope_cm-1_per_GPa": 3.1, "kinetic_energy_and_motion": "Sr 85%"}, {"frequency_cm-1": 105, "symmetry": "B1g", "allowed_in": "Raman", "gruneisen_parameter": 0.5, "slope_cm-1_per_GPa": 0.5, "kinetic_energy_and_motion": "Ag 59%, Sr 37%"}, {"frequency_cm-1": 107, "symmetry": "B2g", "allowed_in": "Raman", "gruneisen_parameter": 2.0, "slope_cm-1_per_GPa": 2.1, "kinetic_energy_and_motion": "Sr 99%"}, {"frequency_cm-1": 133, "symmetry": "A2u", "allowed_in": "infrared", "gruneisen_parameter": 1.6, "slope_cm-1_per_GPa": 2.1, "kinetic_energy_and_motion": "Ag 57%, Sr 42%"}, {"frequency_cm-1": 141, "symmetry": "Eg", "allowed_in": "Raman", "gruneisen_parameter": 0.8, "slope_cm-1_per_GPa": 1.1, "kinetic_energy_and_motion": "Ag 58%, O 23%, Sr 19%; shifts AgO₄ groups"}, {"frequency_cm-1": 153, "symmetry": "A1g", "allowed_in": "Raman", "gruneisen_parameter": 0.9, "slope_cm-1_per_GPa": 1.5, "kinetic_energy_and_motion": "Sr 100%"}, {"frequency_cm-1": 164, "symmetry": "B1g", "allowed_in": "Raman", "gruneisen_parameter": 1.9, "slope_cm-1_per_GPa": 3.1, "kinetic_energy_and_motion": "Sr 62%, Ag 36%"}, {"frequency_cm-1": 167, "symmetry": "Eu", "allowed_in": "infrared", "gruneisen_parameter": 1.3, "slope_cm-1_per_GPa": 2.2, "kinetic_energy_and_motion": "Sr 78%, Ag 18%"}, {"frequency_cm-1": 180, "symmetry": "Eg", "allowed_in": "Raman", "gruneisen_parameter": 2.27, "slope_cm-1_per_GPa": 4.2, "kinetic_energy_and_motion": "Sr 44%, O 38%, Ag 18%"}, {"frequency_cm-1": 188, "symmetry": "Eu", "allowed_in": "infrared", "gruneisen_parameter": 1.95, "slope_cm-1_per_GPa": 3.7, "kinetic_energy_and_motion": "Sr 77%"}, {"frequency_cm-1": 231, "symmetry": "Eg", "allowed_in": "Raman", "gruneisen_parameter": 1.92, "slope_cm-1_per_GPa": 4.5, "kinetic_energy_and_motion": "O 63%, Sr 36%; turns AgO₄ groups"}, {"frequency_cm-1": 234, "symmetry": "B2u", "allowed_in": "neither Raman nor infrared", "gruneisen_parameter": 1.91, "slope_cm-1_per_GPa": 4.5, "kinetic_energy_and_motion": "O 100%; bends AgO₄ groups"}, {"frequency_cm-1": 235, "symmetry": "A2g", "allowed_in": "neither Raman nor infrared", "gruneisen_parameter": 2.68, "slope_cm-1_per_GPa": 6.4, "kinetic_energy_and_motion": "O 88%; turns AgO₄ groups"}, {"frequency_cm-1": 275, "symmetry": "A2u", "allowed_in": "infrared", "gruneisen_parameter": 1.34, "slope_cm-1_per_GPa": 3.8, "kinetic_energy_and_motion": "O 81%; bends AgO₄ groups"}, {"frequency_cm-1": 285, "symmetry": "B1u", "allowed_in": "neither Raman nor infrared", "gruneisen_parameter": 2.19, "slope_cm-1_per_GPa": 6.3, "kinetic_energy_and_motion": "O 94%; turns AgO₄ groups"}, {"frequency_cm-1": 328, "symmetry": "Eg", "allowed_in": "Raman", "gruneisen_parameter": 1.28, "slope_cm-1_per_GPa": 4.3, "kinetic_energy_and_motion": "O 96%; bends AgO₄ groups"}, {"frequency_cm-1": 342, "symmetry": "Eu", "allowed_in": "infrared", "gruneisen_parameter": 1.23, "slope_cm-1_per_GPa": 4.3, "kinetic_energy_and_motion": "O 90%; bends AgO₄ groups"}, {"frequency_cm-1": 345, "symmetry": "A1u", "allowed_in": "neither Raman nor infrared", "gruneisen_parameter": 1.31, "slope_cm-1_per_GPa": 4.6, "kinetic_energy_and_motion": "O 100%; bends AgO₄ groups"}, {"frequency_cm-1": 354, "symmetry": "B1g", "allowed_in": "Raman", "gruneisen_parameter": 1.11, "slope_cm-1_per_GPa": 4.0, "kinetic_energy_and_motion": "O 95%; bends AgO₄ groups"}, {"frequency_cm-1": 355, "symmetry": "A1g", "allowed_in": "Raman", "gruneisen_parameter": 1.28, "slope_cm-1_per_GPa": 4.6, "kinetic_energy_and_motion": "O 100%; bends AgO₄ groups"}, {"frequency_cm-1": 358, "symmetry": "Eu", "allowed_in": "infrared", "gruneisen_parameter": 1.27, "slope_cm-1_per_GPa": 4.6, "kinetic_energy_and_motion": "O 98%; turns AgO₄ groups"}, {"frequency_cm-1": 453, "symmetry": "B2g", "allowed_in": "Raman", "gruneisen_parameter": 1.05, "slope_cm-1_per_GPa": 4.8, "kinetic_energy_and_motion": "O 99%; bends AgO₄ groups"}, {"frequency_cm-1": 455, "symmetry": "B1g", "allowed_in": "Raman", "gruneisen_parameter": 1.2, "slope_cm-1_per_GPa": 5.5, "kinetic_energy_and_motion": "O 100%; stretches Ag–O antisymmetrically"}, {"frequency_cm-1": 497, "symmetry": "B2u", "allowed_in": "neither Raman nor infrared", "gruneisen_parameter": 1.02, "slope_cm-1_per_GPa": 5.1, "kinetic_energy_and_motion": "O 100%; stretches Ag–O symmetrically"}, {"frequency_cm-1": 499, "symmetry": "A2u", "allowed_in": "infrared", "gruneisen_parameter": 1.08, "slope_cm-1_per_GPa": 5.5, "kinetic_energy_and_motion": "O 100%; stretches Ag–O antisymmetrically"}, {"frequency_cm-1": 514, "symmetry": "Eg", "allowed_in": "Raman", "gruneisen_parameter": 1.1, "slope_cm-1_per_GPa": 5.8, "kinetic_energy_and_motion": "O 79%, Ag 21%; stretches Ag–O antisymmetrically"}, {"frequency_cm-1": 527, "symmetry": "Eu", "allowed_in": "infrared", "gruneisen_parameter": 1.04, "slope_cm-1_per_GPa": 5.6, "kinetic_energy_and_motion": "O 78%, Ag 21%; stretches Ag–O antisymmetrically"}, {"frequency_cm-1": 556, "symmetry": "A1g", "allowed_in": "Raman", "gruneisen_parameter": 0.99, "slope_cm-1_per_GPa": 5.6, "kinetic_energy_and_motion": "O 100%; stretches Ag–O symmetrically"}], "bulk_modulus_GPa": 99, "percent_change_of_axes_for_1_percent_of_volume": {"a": 0.3, "c": 0.39}}, "structure": {"cell": {"a": 8.317, "c": 6.498}, "sites": [["Ag", "4d", 0, 0.5, 0.25], ["Sr", "2a", 0, 0, 0], ["Sr", "8h", 0.2772, 0.2772, 0], ["O", "16n", 0, 0.2573, 0.238]], "relaxed_in": "r²SCAN", "starting_structure": "a calculated one, made by putting other elements into a structure from the Materials Project or the Crystallography Open Database and relaxing it with the learned potential PET-OMat"}, "ground_state": {"method": "r²SCAN", "program": "dft", "energy_above_hull_meV_per_atom": 0, "magnetic_order": "none"}, "notes_on_the_results": {"notes": ["A separate calculation of its harmonic spectrum, by frozen waves, found no imaginary mode at its own wavevectors."]}, "run_times": {"this_property": ["r²SCAN relaxation in a fixed cell, 5 runs (15 atoms, 192 k-points): from 7 s (1 step) to 13 s (4 steps) on 16 vCPUs (AMD EPYC), summing to 50 s.", "r²SCAN DFPT Γ-point phonons with their ground state, 3 runs (15 atoms, 96 k-points): 43 to 49 s each on 16 vCPUs (Intel Xeon), summing to 2.3 min.", "Together these used 50 vCPU-minutes."]}}